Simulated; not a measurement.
{"material": "amorphous Si₅₈Y₃₀B₁₂ oxide", "family": "silicate glasses and oxynitrides", "design": {"base": "Si", "second": "B", "second_percent": 12, "third": "Y", "third_percent": 30, "fourth": null, "fourth_percent": 0, "nitrogen": 0}, "nominal_atomic_percent": {"B": 4.3, "O": 64.16, "Si": 20.79, "Y": 10.75}, "method": "One cell of this glass, which learned potentials quenched from the melt and DFT then relaxed. One cell's values scatter about the glass's. Springs kept the hot anions from pairing. So fast a quench leaves more disorder than a real glass has, and the composition may really crystallise or unmix. VASP then calculated the cells in r²SCAN+rVV10 at one k-point, without spin. A cell counts as relaxed if no force is over 0.15 eV/Å. A learned potential proposes how the ions follow a strain or a field, and directions in which it slides are pinned. That can leave one cell's modulus a fifth too high. The moduli are Voigt's averages, an upper bound. Neighbours are counted within 1.32 times the cation's usual distance to its three nearest anions, and their means are over the cations. The mean bond length averages each kind of bond's median. The formation energy is from the elements' crystals and molecules, whose runs had their own cutoff and k-meshes, with no correction. The electrons' responses are plain r²SCAN's. The spectrum is of independent electrons on a finer mesh, with the empty bands raised by HSE06's shift. Tauc's line is fitted where α is 30,000 to 200,000 per cm, and no gap is given where it ends well below the cells' lowest transitions. The index is at 633 nm, from ε∞ in a finite field, with that spectrum's dispersion.", "check_against_measurements": {"summary": "Against measurements on dense films and bulk glasses of oxides and oxynitrides, this method's mean error, and its root-mean-square error in a change, were: density 1% low and 5% (45 cases); Young's modulus 18% low and 21% (29 cases); index 1% high and 3% (34 cases); dielectric constant κ 3% low and 37% (76 cases); Tauc gap 13% low and 23% (31 cases, and 1 with no value). Over amorphous materials of all sorts, they were 1% high and 2% for 50 bond lengths, and 1% high and 13% for 53 coordination numbers. No formation energy or thermal conductivity was compared.", "properties": {"density": {"bar": "met", "least_change_taken_as_resolved": "12%"}, "Young's modulus": {"bar": "missed, with an error in a change of 21% (23% among films), against a bar of 11% and 64% for predicting no change", "least_change_taken_as_resolved": "26%"}, "refractive index": {"bar": "missed, with an error in a change of 4.1% among films, against a bar of 3.5% and 19% for predicting no change", "least_change_taken_as_resolved": "7%"}, "dielectric constant κ": {"bar": "missed, with an error in a change of 37% (45% among films), against a bar of 15% and 90% for predicting no change", "least_change_taken_as_resolved": "57%"}, "Tauc gap": {"bar": "missed, with an error in a change of 23%, against a bar of 9% and 39% for predicting no change", "least_change_taken_as_resolved": "26%"}, "mean bond length": {"bar": "missed, with an error in a change of 2.7% among films, against a bar of 2% and 22% for predicting no change", "least_change_taken_as_resolved": "4%"}, "mean coordination number": {"bar": "missed, with an error in a change of 13% (15% among films), against a bar of 10% and 69% for predicting no change", "least_change_taken_as_resolved": "17%"}}}, "atoms_in_the_cell": {"B": 5, "O": 66, "Si": 21, "Y": 11}, "density_g_per_cm3": 3.12, "youngs_modulus_gpa": 69.29, "mean_coordination": 4.622, "mean_bond_length_angstrom": 1.893, "formation_energy_ev_per_atom": -3.163, "bulk_modulus_gpa": 54.142, "shear_modulus_gpa": 26.925, "failures": [], "structure_from_the_learned_potential": {"cubic_cell_side_angstrom": 11.28, "positions_angstrom": {"B": [[2.921, 11.157, 1.841], [4.757, 5.115, 5.457], [2.845, 0.433, 5.6], [10.97, 3.518, 5.972], [2.447, 6.054, 0.667]], "O": [[0.421, 9.052, 6.026], [4.085, 8.416, 8.751], [5.94, 3.157, 9.912], [8.118, 2.946, 5.598], [0.639, 5.951, 3.286], [2.257, 6.586, 7.314], [7.497, 0.142, 10.435], [9.473, 4.73, 3.252], [0.136, 8.02, 10.595], [10.667, 1.994, 2.191], [1.956, 2.533, 10.902], [3.905, 1.368, 9.766], [5.522, 9.007, 0.76], [4.93, 2.858, 1.08], [2.199, 7.116, 1.513], [6.099, 4.772, 5.33], [8.379, 0.566, 3.213], [10.057, 3.46, 11.066], [7.084, 4.009, 7.695], [5.792, 1.925, 3.429], [10.948, 3.294, 7.292], [4.846, 8.006, 3.123], [9.496, 9.234, 7.546], [10.665, 2.351, 5.144], [9.681, 6.839, 4.5], [6.956, 4.079, 2.749], [7.373, 2.069, 1.221], [4.04, 4.744, 6.539], [1.684, 0.302, 2.217], [10.554, 10.971, 1.232], [10.642, 5.448, 9.542], [8.149, 10.001, 4.96], [0.682, 10.167, 8.309], [3.083, 10.615, 6.277], [4.423, 8.074, 5.776], [3.709, 1.097, 4.751], [4.243, 5.84, 4.414], [10.059, 10.426, 10.132], [6.552, 9.31, 6.974], [6.28, 10.231, 2.883], [3.592, 5.432, 0.588], [7.99, 4.9, 10.086], [7.989, 8.581, 10.939], [6.028, 0.02, 5.3], [5.587, 2.391, 6.087], [1.373, 5.64, 11.096], [9.955, 6.137, 0.419], [7.076, 6.949, 1.533], [11.1, 4.707, 5.382], [8.762, 9.238, 2.655], [7.811, 0.174, 7.323], [2.385, 7.765, 4.073], [10.538, 0.115, 6.448], [11.103, 11.28, 3.919], [1.612, 1.107, 5.658], [4.192, 5.719, 8.987], [5.939, 7.138, 10.299], [3.651, 10.177, 2.454], [6.866, 7.391, 5.089], [10.92, 1.308, 9.2], [1.521, 11.216, 10.449], [2.4, 4.098, 8.559], [0.19, 8.453, 2.636], [5.995, 6.958, 7.654], [3.508, 0.444, 0.728], [8.405, 2.448, 9.27]], "Si": [[3.947, 7.428, 4.32], [7.308, 3.639, 9.266], [5.021, 7.149, 8.978], [5.277, 1.373, 4.854], [10.873, 9.864, 7.123], [2.649, 1.084, 10.723], [6.167, 2.847, 2.095], [0.063, 0.549, 2.33], [0.115, 0.87, 5.257], [10.571, 5.548, 4.083], [6.028, 7.879, 6.324], [5.062, 9.36, 2.273], [1.348, 7.346, 2.854], [6.728, 3.526, 6.193], [0.028, 6.469, 10.706], [7.83, 10.381, 3.325], [7.166, 10.579, 6.149], [6.656, 7.857, 0.296], [0.162, 11.087, 9.58], [3.093, 5.323, 7.763], [9.48, 4.904, 10.693]], "Y": [[0.523, 3.415, 9.435], [8.068, 9.828, 9.102], [9.197, 1.326, 0.009], [2.572, 8.752, 7.237], [9.989, 8.923, 0.74], [3.893, 3.866, 10.468], [10.184, 8.886, 4.381], [5.721, 1.157, 11.016], [7.53, 6.098, 3.434], [8.843, 2.642, 3.347], [9.209, 1.848, 7.374]]}}, "structure_relaxed_by_dft": {"cubic_cell_side_angstrom": 11.253, "positions_angstrom": {"B": [[2.911, 11.136, 1.845], [4.739, 5.095, 5.433], [2.839, 0.433, 5.594], [10.938, 3.509, 5.953], [2.481, 6.074, 0.655]], "O": [[0.427, 9.016, 6.009], [4.071, 8.394, 8.736], [5.913, 3.165, 9.886], [8.1, 2.929, 5.584], [0.652, 5.938, 3.243], [2.246, 6.569, 7.292], [7.469, 0.137, 10.402], [9.457, 4.717, 3.217], [0.155, 8.023, 10.553], [10.655, 2.005, 2.221], [1.952, 2.529, 10.871], [3.884, 1.33, 9.717], [5.512, 8.985, 0.754], [4.898, 2.848, 1.074], [2.203, 7.14, 1.492], [6.091, 4.768, 5.313], [8.38, 0.557, 3.167], [10.034, 3.456, 11.053], [7.076, 4.024, 7.679], [5.79, 1.923, 3.426], [10.904, 3.303, 7.28], [4.845, 7.984, 3.117], [9.472, 9.175, 7.544], [10.624, 2.329, 5.146], [9.675, 6.819, 4.483], [6.931, 4.079, 2.729], [7.348, 2.07, 1.208], [4.031, 4.726, 6.52], [1.679, 0.307, 2.229], [10.525, 10.954, 1.232], [10.623, 5.442, 9.521], [8.126, 9.99, 4.945], [0.678, 10.134, 8.298], [3.091, 10.586, 6.267], [4.416, 8.038, 5.768], [3.687, 1.112, 4.737], [4.219, 5.816, 4.39], [10.016, 10.398, 10.111], [6.53, 9.284, 6.964], [6.258, 10.218, 2.879], [3.636, 5.462, 0.596], [7.973, 4.911, 10.08], [7.978, 8.559, 10.926], [5.995, 0.021, 5.299], [5.568, 2.391, 6.089], [1.414, 5.647, 11.045], [9.966, 6.142, 0.431], [7.058, 6.911, 1.524], [11.093, 4.683, 5.34], [8.726, 9.188, 2.644], [7.799, 0.169, 7.312], [2.38, 7.757, 4.062], [10.501, 0.091, 6.446], [11.073, 11.233, 3.919], [1.596, 1.091, 5.669], [4.173, 5.697, 8.965], [5.932, 7.117, 10.27], [3.64, 10.152, 2.45], [6.862, 7.382, 5.075], [10.887, 1.299, 9.174], [1.499, 11.184, 10.45], [2.384, 4.071, 8.527], [0.184, 8.447, 2.629], [5.983, 6.924, 7.636], [3.497, 0.457, 0.735], [8.385, 2.457, 9.262]], "Si": [[3.94, 7.407, 4.308], [7.288, 3.652, 9.254], [5.007, 7.123, 8.957], [5.257, 1.38, 4.847], [10.844, 9.812, 7.115], [2.638, 1.073, 10.695], [6.141, 2.842, 2.084], [0.064, 0.551, 2.337], [0.103, 0.853, 5.257], [10.561, 5.53, 4.048], [6.017, 7.852, 6.313], [5.049, 9.339, 2.267], [1.353, 7.347, 2.835], [6.716, 3.524, 6.182], [0.057, 6.469, 10.667], [7.812, 10.353, 3.305], [7.139, 10.554, 6.138], [6.643, 7.831, 0.297], [0.151, 11.051, 9.567], [3.079, 5.298, 7.738], [9.467, 4.907, 10.687]], "Y": [[0.516, 3.398, 9.4], [8.037, 9.788, 9.085], [9.161, 1.32, 0.01], [2.566, 8.733, 7.218], [9.972, 8.9, 0.743], [3.871, 3.87, 10.462], [10.153, 8.867, 4.378], [5.696, 1.149, 10.967], [7.512, 6.082, 3.424], [8.815, 2.64, 3.335], [9.182, 1.842, 7.372]]}}, "run_times": ["melt and quench on the learned potential PET-MAD-S 1.6 (with VASP's single points, to correct its pressure), 6 runs (98 to 103 atoms): 6,196 to 7,211 s each on 4 vCPUs (AMD EPYC).", "r²SCAN+rVV10 relaxation in VASP, 6 runs (98 to 103 atoms): 332 to 748 s each on 16 vCPUs (AMD EPYC, Intel Xeon).", "r²SCAN response to a field in VASP, 4 runs (98 to 103 atoms): 1,384 to 1,997 s each on 16 vCPUs (AMD EPYC, Intel Xeon).", "r²SCAN+rVV10 force constants in VASP, 4 runs (98 to 103 atoms): 618 to 797 s each on 16 vCPUs (AMD EPYC).", "r²SCAN+rVV10 elastic constants in VASP, 6 runs (98 to 103 atoms): 671 to 1,263 s each on 16 vCPUs (AMD EPYC, Intel Xeon).", "HSE06 levels in VASP, 4 runs (98 to 103 atoms): 152 to 240 s each on 16 vCPUs (AMD EPYC, Intel Xeon).", "r²SCAN optical spectrum in VASP, 4 runs (98 to 103 atoms): 650 to 972 s each on 16 vCPUs (AMD EPYC).", "r²SCAN response to a field in VASP (again, by damped steps, as the Born charges had missed their sum rule) (98 atoms): 3,608 s on 16 vCPUs (AMD EPYC)."]}